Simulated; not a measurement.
{"material": "amorphous SiO₂/largely crystalline HfO₂ with an oxide layer of 75% Dy and 25% Lu", "family": "dipole layers between amorphous silica and largely crystalline hafnia", "design": {"dopant": "Dy", "codopant": "Lu", "share": 25}, "added_cations_1e14_per_cm2": {"Dy": 5.44, "Lu": 1.81}, "method": "Learned potentials made this structure. NEP89 quenched the two films, and PET-MAD relaxed them, and then, with every mass set to 25 u, melted the middle of the stack at 5000 K, held it at 3200 K for 4.5 ps, cooled it to 1400 K in 9 ps and then to 100 K, and relaxed it. r²SCAN in our DFT code at 500 eV (PAW, Γ point, dipole correction) then relaxed it for up to 12 steps, towards 0.12 eV/Å. Atoms tagged 0 stayed where the potentials put them, and those tagged 2 moved as one body. The undoped stacks' and crystalline oxides' values were calculated beforehand in our DFT code, with the same PAW files. A threshold shift is the vacuum step of a blank, which is the same stack with a layer of HfO₂, less this stack's. The learned potential is poor for open 4f shells, so it melted Y in place of Dy, and only the DFT relaxation tells the two apart. There Dy is trivalent, with its 4f electrons held in the core, so their levels are left out of the gap.", "check_against_measurements": "This method missed its check: for six elements, differences between mean shifts were 0.32 V off, where 0.25 was allowed and predicting no change gives 0.44. That supports a large change's direction, and not its size. The other quantities are unchecked. Measured with Dy alone, in other stacks: about −0.25 V from a 1 nm cap, of which an unknown share reached the interface (Van Elshocht et al., Journal of Vacuum Science and Technology B 27, 209, 2009). No measured shift was compared for Lu.", "limits": "There is no silicon channel, gate metal or fixed charge, and the layer was put at the interface by hand. The potentials have no explicit long-range electrostatics. PET-MAD's energies favour large dipoles more than r²SCAN's do, so it probably exaggerates differences between layers. The slab's free faces can set its gap. The melt's height is fixed by an assumed volume for each oxide, which the added thickness mostly repeats.", "note": "This is one small glass. Its step scatters from glass to glass by 0.6 to 1.2 V, depending on the layer, so only the mean of many is a prediction. A state's shares are as our DFT code divides it among the atoms, and another division would give other shares.", "caution": "Some of these results are doubtful; see the notes after them.", "zero_of_the_shifts": "The blank only adds HfO₂ to HfO₂, which should shift nothing, yet its vacuum step lies 0.26 ± 0.05 V from that of the stack with no layer, for an unknown cause. So the zero of these shifts is unsure by about that much, and those from the blank were mostly more negative than the measured ones.", "threshold_shift_of_all_cells_V": {"mean": -0.38, "standard_error": 0.07, "cells": 128, "mean_from_the_stack_with_no_layer": -0.116}, "r2SCAN": {"vacuum_step_hafnia_less_silica_eV": -1.643, "slab_gap_eV": 3.742, "highest_filled_state_shares": {"O": 0.93, "Si": 0.0, "Hf": 0.06, "Dy": 0.0, "Lu": 0.0}, "lowest_empty_state_shares": {"O": 0.39, "Si": 0.01, "Hf": 0.59, "Dy": 0.01, "Lu": 0.0}, "threshold_shift_V": 0.498, "largest_force_left_eV_per_angstrom": 0.075, "dopants": {"Dy": {"effective_coordination_number": 5.3, "oxygen_bond_angstrom": 2.257, "share_of_its_oxygens_on_Si": 0.55, "share_of_its_oxygens_on_Hf": 0.66}, "Lu": {"effective_coordination_number": 4.63, "oxygen_bond_angstrom": 2.158, "share_of_its_oxygens_on_Si": 0.7, "share_of_its_oxygens_on_Hf": 0.3}}, "Si_O_Si_bridges": 36, "oxygens_on_one_Si": 24, "O_O_bonds": 0}, "structure_from_the_learned_potentials": {"cell_angstrom": [10.5, 10.5, 29.0], "elements": "O O O O O O O O O Si O O Si Si O Si Si Si O O O O O O O Si O O O O O Si O O O O O O O O O O Si Si Si O Si O O O Si O O O Si Si O O Si Si Si O Si O Si Si O O Si O Si Si O Hf O O Hf Hf Hf O O Hf Hf O O O O Hf O O O O Hf Hf Hf Hf Hf O O O O Hf Hf O O O Hf O Hf O O O Hf Hf O O Hf O O Hf O Hf O O O Hf Hf O O O O O O Hf O O O O O O O O O O O Dy O Dy Dy O O Lu O O Lu O O Dy Dy O Dy O O O", "tags": "01101110110101000101001000100111001000011100110111111101000100000100111121112212122111121122111111222112222212221121222222121221111122122212111111111111111111111111", "positions_angstrom": [[2.528, 2.356, 7.969], [2.773, 5.783, 10.623], [0.19, 10.415, 10.742], [9.384, 2.866, 5.696], [1.862, 8.461, 13.489], [3.784, 2.603, 11.67], [5.712, 8.858, 10.597], [5.701, 1.542, 8.354], [5.42, 4.174, 9.639], [2.242, 7.248, 10.201], [9.777, 0.232, 5.966], [7.493, 4.144, 11.292], [1.121, 2.605, 8.743], [8.526, 8.199, 12.104], [4.651, 5.591, 5.426], [5.046, 5.304, 8.581], [5.757, 1.38, 6.741], [9.298, 10.264, 9.953], [10.267, 6.33, 7.782], [1.611, 8.469, 17.513], [6.161, 8.542, 8.084], [0.676, 4.146, 8.586], [5.977, 4.579, 15.731], [8.3, 8.687, 6.414], [2.06, 7.514, 8.567], [2.782, 2.344, 6.35], [0.552, 6.14, 13.78], [6.246, 7.569, 5.641], [6.214, 5.723, 7.549], [8.533, 8.979, 10.716], [0.933, 7.342, 11.231], [8.047, 5.6, 10.86], [2.756, 3.814, 5.662], [6.211, 10.37, 6.267], [4.225, 10.474, 12.196], [10.495, 1.789, 7.902], [9.468, 9.701, 8.42], [2.093, 6.323, 6.257], [4.251, 1.66, 6.128], [7.21, 6.761, 14.823], [1.27, 2.462, 10.37], [7.169, 6.649, 9.95], [6.706, 8.83, 6.587], [8.045, 3.649, 6.283], [0.752, 7.391, 12.852], [9.341, 0.581, 13.633], [3.29, 5.213, 6.245], [3.376, 9.821, 15.775], [7.32, 8.733, 13.033], [4.781, 6.71, 9.4], [7.1, 8.365, 14.593], [8.412, 1.119, 10.165], [8.262, 9.155, 15.411], [1.777, 1.555, 13.591], [1.117, 7.121, 7.296], [8.854, 0.202, 15.168], [1.428, 1.684, 5.702], [7.371, 4.934, 5.454], [9.78, 4.975, 8.548], [4.7, 1.545, 12.502], [6.162, 5.963, 5.943], [6.855, 2.518, 6.306], [9.676, 9.382, 6.85], [8.59, 4.231, 7.722], [10.389, 1.69, 6.27], [6.05, 7.744, 9.474], [3.717, 4.89, 7.775], [0.492, 8.458, 6.604], [6.776, 5.226, 14.471], [9.396, 5.298, 10.05], [4.394, 8.98, 11.53], [6.974, 9.876, 18.762], [3.417, 9.201, 23.574], [4.02, 4.666, 14.841], [8.379, 3.189, 18.464], [0.149, 2.747, 19.268], [1.668, 2.8, 23.143], [1.669, 8.049, 23.141], [1.648, 3.042, 12.264], [6.92, 6.76, 23.51], [4.632, 1.852, 14.107], [3.418, 5.385, 22.043], [5.169, 8.048, 23.142], [1.748, 5.425, 17.898], [9.111, 5.302, 16.861], [6.86, 0.653, 19.873], [6.731, 5.596, 19.866], [10.422, 0.136, 22.043], [5.566, 5.145, 13.373], [3.451, 5.678, 19.923], [10.416, 3.951, 23.567], [5.167, 9.516, 21.754], [1.556, 6.937, 19.343], [4.898, 1.626, 19.141], [5.266, 6.985, 19.528], [3.208, 9.686, 17.836], [3.637, 4.536, 18.193], [0.474, 3.356, 16.324], [10.419, 6.761, 23.51], [3.42, 1.511, 23.516], [1.669, 4.265, 21.752], [8.855, 1.628, 19.48], [3.663, 8.25, 14.51], [8.671, 9.52, 21.75], [1.671, 1.538, 21.562], [8.672, 6.79, 21.556], [8.668, 2.798, 23.136], [10.419, 9.203, 23.567], [10.394, 4.421, 18.08], [6.916, 3.949, 23.563], [5.165, 1.536, 21.556], [6.92, 1.51, 23.507], [10.496, 9.593, 18.054], [1.73, 1.615, 19.566], [5.168, 6.788, 21.558], [5.027, 5.94, 17.825], [5.167, 2.799, 23.137], [8.668, 4.268, 21.748], [8.674, 1.54, 21.554], [10.418, 5.384, 22.041], [1.671, 6.787, 21.558], [6.919, 0.133, 22.041], [3.204, 2.925, 19.433], [3.419, 3.952, 23.569], [5.695, 10.356, 17.878], [6.918, 5.385, 22.041], [3.419, 0.134, 22.047], [3.598, 8.157, 19.087], [10.182, 0.206, 16.122], [5.658, 8.96, 15.036], [10.461, 0.311, 19.854], [5.466, 3.298, 18.344], [1.671, 9.513, 21.75], [8.67, 8.051, 23.138], [10.479, 8.157, 19.353], [3.418, 6.76, 23.513], [10.419, 1.51, 23.513], [5.166, 4.266, 21.747], [8.455, 10.34, 18.237], [6.919, 9.201, 23.567], [0.114, 5.496, 19.823], [3.384, 0.278, 19.817], [9.928, 8.421, 12.943], [6.726, 8.405, 19.251], [10.318, 3.377, 13.012], [1.899, 1.772, 15.899], [3.866, 1.263, 17.353], [8.27, 2.479, 12.858], [5.436, 0.652, 15.731], [3.574, 6.502, 15.286], [8.426, 6.569, 12.109], [6.694, 2.338, 9.918], [6.236, 1.755, 11.976], [1.538, 0.496, 17.865], [10.05, 4.684, 14.855], [3.094, 8.586, 10.656], [2.839, 4.393, 13.247], [7.04, 4.798, 17.836], [0.72, 10.327, 12.724], [7.568, 1.195, 15.339], [4.405, 4.817, 11.509], [4.494, 7.904, 12.737], [8.046, 4.291, 14.156], [3.222, 3.65, 16.323]]}, "structure_after_r2SCAN": {"cell_angstrom": [10.5, 10.5, 29.0], "elements": "O O O O O O O O O Si O O Si Si O Si Si Si O O O O O O O Si O O O O O Si O O O O O O O O O O Si Si Si O Si O O O Si O O O Si Si O O Si Si Si O Si O Si Si O O Si O Si Si O Hf O O Hf Hf Hf O O Hf Hf O O O O Hf O O O O Hf Hf Hf Hf Hf O O O O Hf Hf O O O Hf O Hf O O O Hf Hf O O Hf O O Hf O Hf O O O Hf Hf O O O O O O Hf O O O O O O O O O O O Dy O Dy Dy O O Lu O O Lu O O Dy Dy O Dy O O O", "tags": "01101110110101000101001000100111001000011100110111111101000100000100111121112212122111121122111111222112222212221121222222121221111122122212111111111111111111111111", "positions_angstrom": [[2.528, 2.356, 7.969], [2.705, 5.835, 10.618], [0.2, 10.386, 10.689], [9.384, 2.866, 5.696], [1.798, 8.53, 13.442], [3.674, 2.645, 11.575], [5.659, 8.891, 10.568], [5.701, 1.542, 8.354], [5.41, 4.162, 9.619], [2.191, 7.299, 10.195], [9.777, 0.232, 5.966], [7.489, 4.156, 11.255], [1.121, 2.605, 8.743], [8.479, 8.221, 12.075], [4.651, 5.591, 5.426], [5.046, 5.304, 8.581], [5.757, 1.38, 6.741], [9.29, 10.262, 9.94], [10.267, 6.33, 7.782], [1.428, 8.684, 17.395], [6.161, 8.542, 8.084], [0.676, 4.146, 8.586], [5.845, 4.655, 15.633], [8.3, 8.687, 6.414], [2.06, 7.514, 8.567], [2.782, 2.344, 6.35], [0.534, 6.196, 13.726], [6.246, 7.569, 5.641], [6.214, 5.723, 7.549], [8.502, 8.986, 10.682], [0.863, 7.408, 11.193], [8.036, 5.618, 10.846], [2.756, 3.814, 5.662], [6.211, 10.37, 6.267], [4.168, 10.524, 12.186], [10.495, 1.789, 7.902], [9.468, 9.701, 8.42], [2.093, 6.323, 6.257], [4.251, 1.66, 6.128], [7.101, 6.82, 14.777], [1.196, 2.446, 10.363], [7.163, 6.672, 9.943], [6.706, 8.83, 6.587], [8.045, 3.649, 6.283], [0.694, 7.457, 12.809], [9.253, 0.585, 13.465], [3.29, 5.213, 6.245], [3.29, 9.919, 15.668], [7.236, 8.752, 12.955], [4.774, 6.696, 9.421], [6.995, 8.419, 14.516], [8.416, 1.12, 10.166], [8.155, 9.229, 15.32], [1.69, 1.638, 13.526], [1.117, 7.121, 7.296], [8.727, 0.263, 14.992], [1.428, 1.684, 5.702], [7.371, 4.934, 5.454], [9.78, 4.975, 8.548], [4.6, 1.622, 12.422], [6.162, 5.963, 5.943], [6.855, 2.518, 6.306], [9.676, 9.382, 6.85], [8.59, 4.231, 7.722], [10.389, 1.69, 6.27], [6.029, 7.754, 9.476], [3.717, 4.89, 7.775], [0.492, 8.458, 6.604], [6.668, 5.292, 14.383], [9.393, 5.32, 10.044], [4.342, 9.031, 11.495], [6.778, 10.104, 18.618], [3.19, 9.468, 23.405], [3.922, 4.732, 14.713], [8.165, 3.391, 18.283], [-0.096, 2.996, 19.198], [1.441, 3.067, 22.974], [1.441, 8.316, 22.972], [1.539, 3.121, 12.215], [6.692, 7.027, 23.341], [4.508, 2.013, 14.014], [3.19, 5.652, 21.874], [4.941, 8.315, 22.973], [1.541, 5.68, 17.73], [8.946, 5.491, 16.716], [6.644, 0.882, 19.713], [6.515, 5.83, 19.715], [10.194, 0.402, 21.874], [5.491, 5.233, 13.26], [3.244, 5.917, 19.752], [10.188, 4.218, 23.398], [4.939, 9.782, 21.585], [1.333, 7.19, 19.169], [4.683, 1.865, 18.944], [5.065, 7.22, 19.363], [3.018, 9.899, 17.705], [3.432, 4.8, 18.027], [0.331, 3.508, 16.265], [10.192, 7.028, 23.341], [3.192, 1.778, 23.347], [1.441, 4.531, 21.583], [8.636, 1.861, 19.319], [3.587, 8.312, 14.442], [8.443, 9.786, 21.581], [1.443, 1.805, 21.393], [8.444, 7.057, 21.386], [8.441, 3.065, 22.967], [10.192, 9.469, 23.398], [10.212, 4.634, 17.956], [6.688, 4.216, 23.394], [4.937, 1.803, 21.387], [6.692, 1.776, 23.338], [10.291, 9.82, 17.889], [1.493, 1.853, 19.398], [4.941, 7.054, 21.389], [4.845, 6.19, 17.655], [4.939, 3.066, 22.968], [8.44, 4.534, 21.579], [8.446, 1.806, 21.385], [10.19, 5.651, 21.872], [1.443, 7.053, 21.389], [6.691, 0.4, 21.872], [2.954, 3.153, 19.181], [3.191, 4.219, 23.4], [5.5, 10.562, 17.73], [6.69, 5.651, 21.872], [3.191, 0.401, 21.878], [3.401, 8.406, 18.979], [10.028, 0.337, 15.961], [5.564, 9.032, 14.963], [10.246, 0.542, 19.676], [5.254, 3.556, 18.22], [1.444, 9.78, 21.581], [8.442, 8.318, 22.969], [10.234, 8.373, 19.173], [3.19, 7.026, 23.344], [10.191, 1.777, 23.344], [4.938, 4.532, 21.578], [8.245, 10.571, 18.066], [6.691, 9.467, 23.398], [-0.092, 5.747, 19.665], [3.166, 0.544, 19.656], [9.865, 8.467, 12.932], [6.531, 8.634, 19.114], [10.217, 3.434, 13.001], [1.799, 1.97, 15.784], [3.706, 1.458, 17.144], [8.161, 2.498, 12.852], [5.295, 0.73, 15.571], [3.48, 6.561, 15.183], [8.402, 6.585, 12.102], [6.722, 2.36, 9.882], [6.142, 1.81, 11.918], [1.355, 0.721, 17.701], [9.916, 4.797, 14.765], [3.035, 8.647, 10.634], [2.756, 4.458, 13.141], [6.854, 5.031, 17.696], [0.686, 10.38, 12.674], [7.445, 1.278, 15.063], [4.334, 4.825, 11.429], [4.434, 7.95, 12.696], [7.924, 4.34, 14.091], [3.041, 3.833, 16.199]]}, "notes_on_the_results": {"known_limit": "Where our DFT code holds a lanthanide's 4f shell in the core, it uses pslibrary's PAW files with an added f projector. That projector was set by agreement with VASP, so a repeat in VASP isn't wholly independent. "}, "run_times": ["melt and quench of 2 cells with the learned potential PET-MAD, 64 runs (164 atoms): 1,991 to 6,834 s each on 4 vCPUs (AMD EPYC, Intel Xeon).", "r²SCAN relaxation in our DFT code, 128 runs (164 atoms): 151 to 884 s each on 16 vCPUs (AMD EPYC, Intel Xeon).", "HSE06 single point in our DFT code, 4 runs (164 atoms): 485 to 964 s each on 16 vCPUs (AMD EPYC, Intel Xeon)."]}